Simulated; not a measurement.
{"formula": "GeSe2", "space_group": "I-42d", "property": "a dopant's or impurity's charge states, levels and formation energy", "of": {"defect": "B on Se's site"}, "series": ["Guests on Se's site in GeSe2 (I-42d)", "B on Se's site in different crystals"], "results": {"r²SCAN+rVV10": {"method": {"name": "r²SCAN+rVV10 supercell at one k-point, searched from several starting structures in PBEsol, corrected for its size, and set against HSE06's band edges, with the energies of the states that are stable or nearly so from a larger supercell of 96 atoms", "program": "VASP 6.6.1 for the supercells and the alignment of the band edges, and our DFT code for the host's permittivities, gap in HSE06 and competing phases, with our own scripts for the search, the relaxations and the size correction", "known_error": "As it's run here, against 16 measured levels of s and p elements on a site (12 in Si or Ge), this method was 0.09 eV off on average, or 7% of the gap (34% at worst), where guessing mid-gap is 31% off. That passed our mark. It gave no value for 2 more. The tests of the method as it's run here weren't blind: the calculation, and our rules for which values count, were refined after results on those cases had been seen, though nothing was fitted to them. Localised holes have come out as much as 0.8 eV too deep, which for Zn in Ga₂O₃ was 108% of the measured depth. Formation energies were checked only for 8 interstitial 3d metals in Si, and were 0.43 eV (16%) from measured ones on average, and mostly too low.", "formation_energies": "They are VASP's, all lowered by 0.01 eV, which is our DFT code's difference from it on single points at a charge of −1, each with its own elements. That is because VASP's PAW files here are lighter."}, "values": {"host_band_gap_in_HSE06_eV": 2.38, "stable_charges": [0, -1, -2, -3], "further_charges_may_be_stable": true, "transition_levels": [{"charges": "0/-1", "rests_on": "the carrier's orbital in the distorted cell without it, which avoids self-interaction", "above_valence_band_eV": 1.01, "below_conduction_band_eV": 1.37, "kind": "hole localised at the defect"}, {"charges": "-1/-2", "above_valence_band_eV": 1.76, "below_conduction_band_eV": 0.61}, {"charges": "-2/-3", "above_valence_band_eV": 1.99, "below_conduction_band_eV": 0.38}], "formation_energy_with_fermi_level_at_valence_band_top_eV": {"0": 2.7, "-1": 3.71, "-2": 5.47, "-3": 7.46}, "formation_energy_with_fermi_level_in_mid_gap_eV": 2.52, "growth_for_these_energies": {"favours_the_defect": "most", "chemical_potentials_from_elements_at_0_K_eV": {"B": -0.15, "Se": -0.42}, "in_equilibrium_with": ["solid B₆Se (structure from our own calculations)", "solid GeSe from Alexandria"]}, "unpaired_electrons": {"0": 1, "-1": 0, "-2": 1, "-3": 0}}, "bader_charges": {"method": "Bader's partition of r²SCAN+rVV10's density in our DFT code, on VASP's structures and spins, in units of e. They are usually much smaller than formal charges.", "by_the_cell's_charge": {"−1": {"guest": 0.2, "atom_that_it_replaces": -0.5, "nearest_neighbours": [{"element": "Ge", "count": 2, "mean_charge": 0.86, "in_the_perfect_crystal": 1.01}, {"element": "Se", "count": 1, "mean_charge": -0.57, "in_the_perfect_crystal": -0.5}]}, "−2": {"guest": 0.34, "atom_that_it_replaces": -0.5, "nearest_neighbours": [{"element": "Ge", "count": 2, "mean_charge": 0.84, "in_the_perfect_crystal": 1.01}, {"element": "Se", "count": 1, "mean_charge": -0.75, "in_the_perfect_crystal": -0.5}]}, "−3": {"guest": 0.34, "atom_that_it_replaces": -0.5, "nearest_neighbours": [{"element": "Ge", "count": 2, "mean_charge": 0.82, "in_the_perfect_crystal": 1.01}, {"element": "Se", "count": 1, "mean_charge": -0.81, "in_the_perfect_crystal": -0.5}]}}}, "second_code": {"method": "Our DFT code repeated the stable states in r²SCAN+rVV10 as single points on VASP's structures and spins, with its own PAW files and its own energies of the elements. It then searched each for a lower electronic state, with the spin free and the atoms held. The structures, the band edges, any change in a larger supercell and any hydrogen-like estimate are taken from the first calculation, so those aren't checked. For a localised carrier only the closed shell at its structure was repeated, since its energy is taken from that.", "levels_above_valence_band": {"(0/−1)": {"VASP_eV": 1.01, "dft_eV": 1.0, "difference_as_percent_of_the_gap": -0.5}, "(−1/−2)": {"VASP_eV": 1.76, "dft_eV": 1.77, "difference_as_percent_of_the_gap": 0.4}, "(−2/−3)": {"VASP_eV": 1.99, "dft_eV": 1.99, "difference_as_percent_of_the_gap": -0.3}}, "formation_energy_from_the_elements_in_mid_gap": {"VASP_eV": 2.8, "dft_eV": 2.79, "difference_as_percent": -0.4}, "search_by_charge": {"−1": "It found no state more than 0.05 eV lower.", "−2": "It found no state more than 0.05 eV lower.", "−3": "It found no state more than 0.05 eV lower."}}, "g0w0": {"method": "Our DFT code ran G₀W₀ from r²SCAN, without spin–orbit coupling, on the host's own cell, with a k-mesh of 4×4×4, and on the defect's closed shells, with the supercell's 48 sites and one k-point. A closed shell's quasiparticle gives the level with the atoms held, and our own code corrects that for the cell's size, taking its charge as a point. VASP's energy of the relaxation that follows is added where an electron leaves, and subtracted where one arrives. A level that takes several electrons at once is the mean of its steps. These levels weren't converged in the cell's size or checked against measurements, and a d or f level can depend strongly on the functional from which G₀W₀ starts.", "host's_gap_eV": 2.7, "levels": {"(−1/−2)": {"r²SCAN+rVV10's_level_as_percent_of_HSE06's_gap": 74, "G₀W₀'s_level_above_its_valence_band_eV": 2.09, "as_percent_of_its_gap": 77, "steps": [{"from_charge": -1, "to_charge": -2, "G₀W₀'s_level_with_the_atoms_held_eV": 2.54, "r²SCAN+rVV10's_relaxation_energy_in_the_first_supercell_eV": 0.41, "doubt": "Relaxed from its copy nearest the initial structure, the final state lies 0.07 eV lower in this supercell, so the relaxation energy is unsure by at least that difference.", "change_in_a_larger_supercell_eV": -0.05}]}, "(−2/−3)": {"r²SCAN+rVV10's_level_as_percent_of_HSE06's_gap": 84, "G₀W₀'s_level_above_its_valence_band_eV": 2.24, "as_percent_of_its_gap": 83, "steps": [{"from_charge": -3, "to_charge": -2, "G₀W₀'s_level_with_the_atoms_held_eV": 1.97, "r²SCAN+rVV10's_relaxation_energy_in_the_first_supercell_eV": 0.25, "change_in_a_larger_supercell_eV": 0.02}]}}}}, "HSE06": {"method": {"name": "HSE06 supercell at one k-point, with the atoms relaxed from where r²SCAN+rVV10 left them after a search in PBEsol, and corrected for its size, with r²SCAN+rVV10's changes of energy in a larger supercell of 96 atoms", "program": "Our DFT code, after the semilocal runs in VASP 6.6.1, with our own scripts for the search, the relaxations and the size correction", "known_error": "As it's run here, against 18 measured levels of s and p elements on a site (13 in Si or Ge), this method was 0.08 eV off on average, or 9% of the gap (36% at worst), and mostly too high, where guessing mid-gap is 32% off. That passed our mark. The tests of the method as it's run here weren't blind: the calculation, and our rules for which values count, were refined after results on those cases had been seen, though nothing was fitted to them. It usually binds a localised hole less deeply than the study in r²SCAN does."}, "values": {"host_band_gap_eV": 2.45, "stable_charges": [0, -1, -2, -3], "further_charges_may_be_stable": true, "transition_levels": [{"charges": "0/-1", "above_valence_band_eV": 1.01, "below_conduction_band_eV": 1.44}, {"charges": "-1/-2", "above_valence_band_eV": 2.01, "below_conduction_band_eV": 0.44}, {"charges": "-2/-3", "above_valence_band_eV": 2.07, "below_conduction_band_eV": 0.37}], "capture_of_a_carrier": {"charge_before": 0, "captures": "electron", "zero_phonon_line_eV": 1.44, "relaxation_energy_eV": 0.59, "mean_phonon_energy_meV": 24, "huang_rhys_factor": 24.3, "classical_barrier_to_nonradiative_capture_eV": 0.31, "emission_peak_if_radiative_eV": 0.85, "emission_width_at_300_K_eV": 0.42}}}, "DD-RSH-CAM": {"method": {"name": "DD-RSH-CAM supercell at one k-point, with the atoms relaxed from where r²SCAN+rVV10 left them after a search in PBEsol, and corrected for its size, with r²SCAN+rVV10's changes of energy in a larger supercell of 96 atoms", "program": "Our DFT code, after the semilocal runs in VASP 6.6.1, with our own scripts for the search, the relaxations and the size correction", "known_error": "As it's run here, against 16 measured levels of s and p elements on a site (13 in Si or Ge), this method was 0.10 eV off on average, or 10% of the gap (42% at worst), and mostly too high, where guessing mid-gap is 31% off. That passed our mark. It gave no value for 2 more. The tests of the method as it's run here weren't blind: the calculation, and our rules for which values count, were refined after results on those cases had been seen, though nothing was fitted to them. Localised holes have come out over 1 eV too deep, which for Li in MgO is over 150% of the measured depth."}, "values": {"host_band_gap_eV": 2.85, "stable_charges": [0, -1, -2, -3], "further_charges_may_be_stable": true, "transition_levels": [{"charges": "0/-1", "above_valence_band_eV": 1.24, "below_conduction_band_eV": 1.61}, {"charges": "-1/-2", "above_valence_band_eV": 2.27, "below_conduction_band_eV": 0.59}, {"charges": "-2/-3", "above_valence_band_eV": 2.33, "below_conduction_band_eV": 0.52}], "capture_of_a_carrier": {"charge_before": 0, "captures": "electron", "zero_phonon_line_eV": 1.61, "relaxation_energy_eV": 0.63, "mean_phonon_energy_meV": 24, "huang_rhys_factor": 26.2, "classical_barrier_to_nonradiative_capture_eV": 0.37, "emission_peak_if_radiative_eV": 0.97, "emission_width_at_300_K_eV": 0.44}}}}, "agreement": "The functionals r²SCAN+rVV10, HSE06 and DD-RSH-CAM agree that this defect can turn negative (an acceptor level), and that it is stable at a charge of 0, −1, −2 and −3. A level counts here however deep it is, and needn't dope the crystal. Further charges may be stable in each. Of the levels that can be compared, (−1/−2) differs most: r²SCAN+rVV10, HSE06 and DD-RSH-CAM put it 74%, 82% and 80% of the way up their gaps, and differ by 8% of the gap. These results aren't independent: the hybrids start from r²SCAN+rVV10's structures and spins, or from each other's, and try no other charge, and r²SCAN+rVV10 takes HSE06's band edges.", "formation_energy_from_the_elements_in_mid_gap": {"about": "The guest comes from its element at 0 K, and any atom that it replaces returns to its own, so no compound limits their chemical potentials. The Fermi level is in the middle of HSE06's gap, and each method has its own lowest charge there. The elements have r²SCAN's structures and magnetic orders in each method, but for weak moments and moves worth under 0.05 eV, and any change that r²SCAN found in a larger supercell is added in each. Unless it's noted otherwise, the r²SCAN and rev-vdW-DF2 values are VASP's, shifted by our DFT code's difference from it on single points in r²SCAN. The HSE06 value comes from the same code and supercells as its levels, with no dispersion forces. The rev-vdW-DF2 value comes from single points in VASP on r²SCAN's structures and spins, at each charge within 0.5 eV of the lowest in r²SCAN. HSE06's and rev-vdW-DF2's formation energies haven't been checked against measurements.", "r²SCAN+rVV10": {"program": "VASP, shifted towards our DFT code", "charge": -1, "energy_eV": 2.79}, "HSE06": {"program": "our DFT code", "charge": -1, "energy_eV": 2.75, "by_charge_with_fermi_level_at_valence_band_top_eV": {"0": 2.97, "−1": 3.98, "−2": 5.98, "−3": 8.05}}, "rev-vdW-DF2": {"program": "VASP, shifted towards our DFT code", "charge": -1, "energy_eV": 2.48}, "agreement": {"on_the_sign": "they agree", "spread_eV": 0.31, "spread_as_percent_of_the_mean_size": 12}}, "explaining_quantities": {"about": "These are for the first supercell, and the charges that came out stable, except those whose energy is only an estimate. Each functional relaxes from the last one's structure, and stops once it's predicted to gain under 8 meV more (16 in r²SCAN, after its first step), so distances may be a few hundredths of an Å off its own minimum, or still the last one's. One k-point can split bonds that should be equal, by as much as 6% for a soft centre in a narrow gap, and so a splitting of that size doesn't show a real distortion. A guest's move off its site may be false too. Orbitals are Kohn–Sham ones at the supercell's one k-point, which misses the band edges, and count from that functional's own valence-band top with no correction for the cell's charge, so they aren't transition levels. The nearest atoms needn't all be bonded.", "host_band_edges_on_r²SCAN+rVV10's_structure_with_the_mean_potentials_aligned": {"r²SCAN+rVV10": {"valence_band_top_eV": 0.0, "conduction_band_bottom_eV": 1.8}, "HSE06": {"valence_band_top_eV": -0.28, "conduction_band_bottom_eV": 2.09}}, "host_static_permittivity_in_r²SCAN_principal_values": [9.4, 9.4, 10.5], "r²SCAN+rVV10": {"moments_and_shares": "within VASP's atomic spheres", "nearest_atoms_of_the_replaced_atom_Å": {"Ge": [2.37, 2.37]}, "by_charge": {"0": {"nearest_atoms_Å": {"Se": [1.91], "Ge": [2.07, 2.09]}, "guest_off_its_site_Å": 1.32, "largest_move_of_a_host_atom_Å": 1.11, "percent_of_the_trapped_carrier_on_the_guest": 3}, "-1": {"nearest_atoms_Å": {"Se": [1.91], "Ge": [2.06, 2.08]}, "guest_off_its_site_Å": 1.31, "largest_move_of_a_host_atom_Å": 1.2, "the_cell's_moment_μB": 0, "highest_filled_orbital": {"eV": 0.23, "percent_on_the_guest": 2}, "lowest_empty_orbital": {"eV": 1.44, "percent_on_the_guest": 24}}, "-2": {"nearest_atoms_Å": {"Se": [1.84], "Ge": [2.06, 2.08]}, "guest_off_its_site_Å": 0.53, "largest_move_of_a_host_atom_Å": 2.36, "the_cell's_moment_μB": 1, "moment_on_the_guest_μB": 0.01, "highest_filled_orbital": {"eV": 0.83, "percent_on_the_guest": 2}, "lowest_empty_orbital": {"eV": 1.16, "percent_on_the_guest": 2}}, "-3": {"nearest_atoms_Å": {"Se": [1.83], "Ge": [2.05, 2.06]}, "guest_off_its_site_Å": 0.49, "largest_move_of_a_host_atom_Å": 2.46, "the_cell's_moment_μB": 0, "highest_filled_orbital": {"eV": 0.86, "percent_on_the_guest": 2}, "lowest_empty_orbital": {"eV": 1.87, "percent_on_the_guest": 12}}}}, "HSE06": {"moments_and_shares": "Hirshfeld's and Voronoi's, in our DFT code", "nearest_atoms_of_the_replaced_atom_Å": {"Ge": [2.36, 2.36]}, "by_charge": {"0": {"nearest_atoms_Å": {"Se": [1.92], "Ge": [2.06, 2.09]}, "guest_off_its_site_Å": 1.32, "largest_move_of_a_host_atom_Å": 1.11, "the_cell's_moment_μB": 1, "moment_on_the_guest_μB": 0.02, "highest_filled_orbital": {"eV": 0.22, "percent_on_the_guest": 2}, "lowest_empty_orbital": {"eV": 1.46, "percent_on_the_guest": 4}}, "-1": {"nearest_atoms_Å": {"Se": [1.91], "Ge": [2.05, 2.08]}, "guest_off_its_site_Å": 1.31, "largest_move_of_a_host_atom_Å": 1.21, "the_cell's_moment_μB": 0, "highest_filled_orbital": {"eV": 0.29, "percent_on_the_guest": 3}, "lowest_empty_orbital": {"eV": 2.03, "percent_on_the_guest": 33}}, "-2": {"nearest_atoms_Å": {"Se": [1.84], "Ge": [2.05, 2.07]}, "guest_off_its_site_Å": 0.51, "largest_move_of_a_host_atom_Å": 2.35, "the_cell's_moment_μB": 1, "moment_on_the_guest_μB": 0.02, "highest_filled_orbital": {"eV": 1.02, "percent_on_the_guest": 3}, "lowest_empty_orbital": {"eV": 1.7, "percent_on_the_guest": 4}}, "-3": {"nearest_atoms_Å": {"Se": [1.83], "Ge": [2.04, 2.06]}, "guest_off_its_site_Å": 0.48, "largest_move_of_a_host_atom_Å": 2.49, "the_cell's_moment_μB": 0, "highest_filled_orbital": {"eV": 1.03, "percent_on_the_guest": 3}, "lowest_empty_orbital": {"eV": 2.49, "percent_on_the_guest": 17}}}}, "DD-RSH-CAM": {"moments_and_shares": "Hirshfeld's and Voronoi's, in our DFT code", "nearest_atoms_of_the_replaced_atom_Å": {"Ge": [2.36, 2.36]}, "by_charge": {"0": {"nearest_atoms_Å": {"Se": [1.92], "Ge": [2.07, 2.1]}, "guest_off_its_site_Å": 1.33, "largest_move_of_a_host_atom_Å": 1.11, "the_cell's_moment_μB": 1, "moment_on_the_guest_μB": 0.02, "highest_filled_orbital": {"eV": 0.28, "percent_on_the_guest": 2}, "lowest_empty_orbital": {"eV": 1.88, "percent_on_the_guest": 4}}, "-1": {"nearest_atoms_Å": {"Se": [1.91], "Ge": [2.06, 2.09]}, "guest_off_its_site_Å": 1.31, "largest_move_of_a_host_atom_Å": 1.22, "the_cell's_moment_μB": 0, "highest_filled_orbital": {"eV": 0.36, "percent_on_the_guest": 3}, "lowest_empty_orbital": {"eV": 2.42, "percent_on_the_guest": 34}}, "-2": {"nearest_atoms_Å": {"Se": [1.84], "Ge": [2.05, 2.08]}, "guest_off_its_site_Å": 0.52, "largest_move_of_a_host_atom_Å": 2.35, "the_cell's_moment_μB": 1, "moment_on_the_guest_μB": 0.02, "highest_filled_orbital": {"eV": 1.14, "percent_on_the_guest": 3}, "lowest_empty_orbital": {"eV": 2.12, "percent_on_the_guest": 4}}, "-3": {"nearest_atoms_Å": {"Se": [1.84], "Ge": [2.04, 2.06]}, "guest_off_its_site_Å": 0.49, "largest_move_of_a_host_atom_Å": 2.48, "the_cell's_moment_μB": 0, "highest_filled_orbital": {"eV": 1.13, "percent_on_the_guest": 3}, "lowest_empty_orbital": {"eV": 2.86, "percent_on_the_guest": 19}}}}}, "structure": {"host": {"relaxed_in": "r²SCAN+rVV10", "relaxed_by": "our DFT code", "cell": {"a": 5.793, "c": 9.642}, "sites": [["Ge", "4a", 0, 0, 0], ["Se", "8d", 0.2477, 0.25, 0.125]], "starting_structure": "a calculated one from the Materials Project"}, "defect_in_r²SCAN+rVV10": {"supercell_vectors_Å": [[-11.586, 0.0, 0.0], [0.0, -11.586, 0.0], [-5.793, -5.793, 9.642]], "the_16_nearest_atoms_from_the_guest_by_charge_Å": {"0": [["Se", 0.55, -1.36, 1.23], ["Ge", -0.78, -0.71, -1.78], ["Ge", -0.39, 1.93, 0.71], ["Se", -2.05, 0.77, 2.03], ["Ge", -0.68, -3.34, 0.34], ["Se", -2.3, -2.38, -1.06], ["Se", 0.84, -2.04, -2.95], ["Se", -2.06, 0.8, -3.05], ["Se", -1.81, 3.43, -0.52], ["Se", 0.98, 3.49, 1.82], ["Se", 3.86, 0.71, 1.87], ["Se", 0.99, 0.67, 4.31], ["Ge", 2.42, 2.13, 3.11], ["Se", 3.87, -2.23, -0.51], ["Se", 3.7, 0.79, -2.79], ["Ge", 2.33, -0.63, -4.11]], "-1": [["Se", 0.53, -1.32, 1.27], ["Ge", -0.74, -0.73, -1.77], ["Ge", -0.37, 1.92, 0.73], ["Se", -2.01, 0.76, 2.08], ["Ge", -0.63, -3.34, 0.4], ["Se", -2.23, -2.43, -1.05], ["Se", 0.92, -2.07, -2.9], ["Se", -2.01, 0.76, -3.06], ["Se", -1.77, 3.44, -0.46], ["Se", 1.04, 3.44, 1.86], ["Se", 3.93, 0.66, 1.94], ["Ge", 2.47, 2.07, 3.15], ["Se", 1.05, 0.62, 4.38], ["Se", 3.94, -2.27, -0.44], ["Se", 3.77, 0.77, -2.69], ["Se", 1.09, 3.62, -2.8]], "-2": [["Se", 1.78, -0.11, 0.44], ["Ge", -1.06, 1.44, 1.01], ["Ge", -0.93, -1.36, -1.26], ["Se", -2.51, -0.02, 2.24], ["Se", -2.44, -0.08, -2.59], ["Se", 0.27, 2.85, 2.35], ["Se", 0.46, -3.04, 2.17], ["Ge", 2.01, 1.25, 2.94], ["Se", 0.49, -2.85, -2.49], ["Se", -2.52, 2.86, -0.25], ["Se", -2.4, -2.96, -0.23], ["Se", 0.44, 2.82, -2.61], ["Se", 3.49, -0.08, -2.69], ["Se", 3.46, 2.79, -0.17], ["Se", 0.52, -0.07, 4.46], ["Ge", 1.94, -1.5, -3.76]], "-3": [["Se", 1.8, -0.09, 0.33], ["Ge", -1.02, 1.43, 1.04], ["Ge", -0.94, -1.38, -1.21], ["Se", -2.52, -0.01, 2.26], ["Se", -2.41, -0.04, -2.54], ["Se", 0.32, 2.78, 2.41], ["Se", 0.44, -3.04, 2.19], ["Se", 0.49, -2.85, -2.45], ["Se", -2.52, 2.89, -0.15], ["Ge", 2.01, 1.09, 3.09], ["Se", 0.42, 2.83, -2.59], ["Se", -2.46, -2.99, -0.22], ["Se", 3.43, 2.77, -0.09], ["Se", 3.53, -0.08, -2.73], ["Ge", 1.94, -1.51, -3.74], ["Se", 3.46, -2.97, -0.21]]}}}, "notes": {"on all the methods": ["Charges from −1 to −3 were calculated, and 0 only with a trapped hole, in a supercell of 48 atoms whose images lie 11.6 Å apart. There, at one mean-value k-point, away from Γ, VASP relaxed 55 defect structures with PBEsol, and then, with r²SCAN+rVV10, the best at each charge that the defect held. A relaxation stops, often at its first step in the second functional, once it is predicted to gain under 4 meV more in the first or 8 meV in the second (16 after its first step), and that gain is counted. One that runs out of steps may have up to 50 meV left. The size correction (after Kumagai and Oba) uses a static permittivity of 9.4 to 10.5 by axis. Of the structures in PBEsol, 36 began from random distortions, at charges of −1, −2 and −3, and two of these came to no usable end. Where PBEsol left other forms near the best there, the lowest few were relaxed in r²SCAN+rVV10 too. Last, two in PBEsol began from the best structure of a nearby charge. That stage found no clearly lower state that is counted. Since the first supercell's size can decide between close structures, one more of them, at a charge of −3, was relaxed in r²SCAN+rVV10 in a larger one too. So were two that came of relaxing a winner's structure at a nearby charge in the first supercell, at charges of −1 and −2. For the charge −2 such a structure lies 0.12 eV (5% of HSE06's gap) below the earlier choice there, and about level with it in the first supercell. It began from a structure that had won at −3, and takes the earlier one's place in both cells. For the charge −3 such a structure lies 0.15 eV (7% of HSE06's gap) below the earlier choice there, and 0.16 eV above it in the first supercell. It takes that one's place in both cells. A structure that was replaced didn't go on to the hybrids, in which it could be the lower.", "No run was made at a positive charge, since the search stops where PBEsol shows no level of the defect's own for more holes, so such a state isn't ruled out.", "Only the nearest neighbours are listed, so longer bonds may be left out.", "Every value leaves out spin–orbit coupling, which in r²SCAN+rVV10 narrows the host's gap by 0.06 eV (4%).", "The host was relaxed with its symmetry kept. On a coarser k-mesh that both codes took, VASP's gap with the supercell's PAW files differs from our DFT code's in HSE06 by +0.000 eV (+0.0%), and in DD-RSH-CAM by −0.019 eV (−0.7%).", "DD-RSH-CAM's share of exact exchange comes from the electronic permittivity in r²SCAN, and wasn't made self-consistent. Fitted to the screening in the random-phase approximation on r²SCAN's bands, its inverse range is 1.19 Å⁻¹.", "The search can still miss a lower structure. In 91 settled defects of a random sample, twelve further random starting structures at each charge that they held lowered the least energy at some Fermi level by over 0.1 eV in 11, in r²SCAN's first supercell. The median of those falls was 0.4 eV (17% of the gap), and the largest 1.9 eV. Counting unstable charges too, 27 of 424 states fell by over 0.1 eV. This record's values include no such further random structures.", "To scale any error here, 0.1 eV is 4.2% of this crystal's gap in HSE06. The tests and other runs of ours that the methods' notes cite mostly used earlier builds of the programs."], "on r²SCAN+rVV10": ["Aligned by the mean electrostatic potential, HSE06's valence-band top lies 0.28 eV below r²SCAN+rVV10's, and its conduction-band bottom 0.29 eV above r²SCAN+rVV10's, whose gap is 1.80 eV with the supercell's settings. Unless it is said below, a deep level stays put while those edges move, so its depth changes by that edge's shift.", "With r²SCAN+rVV10, VASP also relaxed the states that are stable or nearly so in a larger supercell, of 96 atoms whose images lie 15.1 Å apart, and corrected them likewise. That changed their energies by −0.13 eV at 0 with the hole trapped, 0.00 eV at −1, −0.05 eV at −2 and −0.03 eV at −3. The results include those changes, while the structures are the first cell's. Any other charge takes the change of the nearest one that was repeated without a trapped carrier, or of that one's earlier structure where the larger cell chose another. Counting from the valence-band top, and with the structures that the larger cell chose, the first cell alone gave (0/−1) at 0.88 eV; (−1/−2) at 1.81 eV; (−2/−3) at 1.98 eV. A still larger cell might move (0/−1) by up to as much again, either way.", "At the level (0/−1) the hole is localised on and around one Ge (one with 3 Se neighbours). Its energy is taken from the orbital that it empties, in the distorted cell with that orbital filled, since r²SCAN would spread it out, and moves with the valence-band top from r²SCAN to HSE06. It isn't known whether the defect can turn positive, since no starting structure put a second hole into the first one's distortion.", "At a charge of −3, it has 1 Se at 1.83 Å and 2 Ge at 2.05 Å, where Se had 2 Ge at 2.37 Å, and lies 0.5 Å off the site, and one Se atom has moved 2.5 Å towards the defect's site. At a charge of −2, with one unpaired electron and 55% of the atoms' spin on one Ge and three Se, it has 1 Se at 1.84 Å and 2 Ge at 2.07 Å, where Se had 2 Ge at 2.37 Å, and lies 0.5 Å off the site, and one Se atom has moved 2.4 Å towards the defect's site. At a charge of −1, it has 1 Se at 1.91 Å and 2 Ge at 2.06 to 2.08 Å, where Se had 2 Ge at 2.37 Å, and lies 1.3 Å off the site, and one Se atom has moved 1.2 Å towards the defect's site. At a charge of 0 the defect has the localised hole. 32% of its orbital is on one Ge, with 40% in all on three Se nearby. The Ge's 3 bonds to Se, of 2.47 to 2.51 Å, shorten by between 0.06 and 0.11 Å. The Ge moves 0.34 Å relative to those neighbours.", "The following capture's numbers are only for information, and aren't settled, since the carrier is loosely trapped, and in an earlier test in GaN such a one's emission came out 0.8 eV too low, or 23% of its gap. At a charge of 0 the defect can capture an electron from the conduction-band bottom, which frees 1.37 eV. The atoms then move, by 4.3 amu^½ Å in mass-weighted distance, and give 0.45 eV to phonons, so the emission peaks at 0.91 eV. That relaxation includes its change of −0.07 eV from the first supercell to the larger one in r²SCAN+rVV10, since that cell changed the two charges' energies unequally. Of the first supercell's 0.52 eV, 0.18 eV is the correction for the cell's size, mostly for the ions' polarisation beyond it. The motion and its forces are only those within the cell. By the forces that set off that motion, the phonons' mean energy is 24 meV, and so the Huang–Rhys factor is 19. That makes the band 0.25 eV wide at half its height in the cold, and 0.37 eV at 300 K. The two states' parabolas cross 0.46 eV up, which is the classical barrier to capture without light. Any error in HSE06's gap passes into these energies.", "In GaN, two holes that spread as far over their neighbours as this one still came out about 0.2 eV too deep, or 6% of its gap, in the larger supercell. The charge −2 is stable by only 0.11 eV, which is within this method's error, so it may not be stable at all.", "The chemical potentials rest on energies at 0 K in r²SCAN+rVV10, by our DFT code, of the elements, the host and any competing phases, each relaxed within its symmetry and searched for lower magnetic states in small cells. Those phases were picked from lists of known and predicted crystals by earlier calculations and learned potentials' estimates, so one may have been missed. Unmeasured cells that seem to be only the host with a little of the guest weren't counted.", "The potentials depend on a compound of which our lists have no measured structure. If it isn't really so stable, the defect would usually cost less."], "on HSE06": ["Our DFT code then relaxed the perfect cell and four of the defect's structures in HSE06, on the same lattice but without dispersion forces. The perfect cell's atoms moved by up to 0.03 Å, which gained 0.05 eV, and the defect's structures were given the same moves beforehand. The valence-band top and the gap of 2.44 eV are HSE06's by our DFT code for the crystal's own cell, whose atoms were relaxed likewise, but on a k-mesh and with its symmetry kept. That widened the gap by 0.07 eV.", "At each structure's end our DFT code searched for a lower electronic state, with the net spin free. The atoms were held in that search, so it can miss a state that is lower only once they have moved. For the states that count it found none more than 0.03 eV lower.", "With r²SCAN+rVV10, VASP also relaxed the states that are stable or nearly so in a larger supercell, of 96 atoms whose images lie 15.1 Å apart, and corrected them likewise. That changed their energies by −0.13 eV at 0, 0.00 eV at −1, −0.05 eV at −2 and −0.03 eV at −3. HSE06 wasn't run in that cell, and its energies at those charges are given the same changes. A still larger cell might move a level by up to as much again, either way. Any other charge takes the change of the nearest one that was repeated without a trapped carrier, or of that one's earlier structure where the larger cell chose another. Where its own hole is spread and not trapped, that state takes the change of the one without it.", "As the Fermi level rises through the gap, the defect's charge goes from 0 to −1, then −2, then −3. (0/−1) lies 1.01 eV above the valence-band top and 1.44 eV below the conduction-band bottom. (−1/−2) lies 2.01 eV above the valence-band top and 0.44 eV below the conduction-band bottom. (−2/−3) lies 2.07 eV above the valence-band top and 0.37 eV below the conduction-band bottom. No positive state was found to be stable in the gap (but no starting structure put a second hole into the first one's distortion).", "Counting from the valence-band top, the study from r²SCAN+rVV10's energies, in HSE06's gap of 2.38 eV on r²SCAN's structure, has (0/−1) at 1.01 eV; (−1/−2) at 1.76 eV; (−2/−3) at 1.99 eV. That study's energy at a charge of 0 isn't plain r²SCAN's, whose self-interaction tends to spread a carrier. The trapped hole's energy is taken from its orbital, as calculated in the same structure without that carrier.", "At a charge of −3, it has 1 Se at 1.83 Å and 2 Ge at 2.05 Å, where Se had 2 Ge at 2.36 Å, and lies 0.5 Å off the site, and one Se atom has moved 2.5 Å towards the defect's site. At a charge of −2, with one unpaired electron and 56% of the atoms' spin on one Ge and three Se, it has 1 Se at 1.84 Å and 2 Ge at 2.06 Å, where Se had 2 Ge at 2.36 Å, and lies 0.5 Å off the site, and one Se atom has moved 2.3 Å towards the defect's site. At a charge of −1, it has 1 Se at 1.91 Å and 2 Ge at 2.05 to 2.08 Å, where Se had 2 Ge at 2.36 Å, and lies 1.3 Å off the site, and one Se atom has moved 1.2 Å towards the defect's site. At a charge of 0, with one unpaired electron and 53% of the atoms' spin on one Ge and one Se, it has 1 Se at 1.92 Å and 2 Ge at 2.06 to 2.09 Å, where Se had 2 Ge at 2.36 Å, and lies 1.3 Å off the site, and one Se atom has moved 1.1 Å towards the defect's site.", "The defect's own relaxation in HSE06 gained 0.03 eV at 0, 0.04 eV at −1, 0.05 eV at −2 and 0.04 eV at −3. With self-interaction taken out, the study in r²SCAN traps a hole 1.01 eV from the valence-band top, at a charge of 0. Methods can differ by half an eV or more on such a carrier, even on one structure.", "At a charge of 0 the defect can capture an electron from the conduction-band bottom, which frees 1.44 eV. The atoms then move, by 4.9 amu^½ Å in mass-weighted distance, and give 0.59 eV to phonons, so the emission peaks at 0.85 eV. Of that relaxation, 0.07 eV is the correction for the cell's size, mostly for the ions' polarisation beyond it. The motion and its forces are only those within the cell. By the forces that set off that motion, the phonons' mean energy is 24 meV, and so the Huang–Rhys factor is 24. That makes the band 0.28 eV wide at half its height in the cold, and 0.42 eV at 300 K. The two states' parabolas cross 0.31 eV up, which is the classical barrier to capture without light. Any error in HSE06's gap passes into these energies. Stiff modes rule the phonons' mean energy, so the Huang–Rhys factor is a lower bound. This hybrid's light, as it's calculated here, wasn't checked against measurement.", "The charge −2 is stable by only 0.03 eV, which is within this method's error, so it may not be stable at all. HSE06 often makes so wide a gap too narrow, by a few tenths of an eV or, in the widest, by over 2 eV, so levels may lie further from one edge or both than is given, and one just inside the true gap may be missed."], "on DD-RSH-CAM": ["Our DFT code then relaxed the perfect cell and four of the defect's structures in DD-RSH-CAM, on the same lattice but without dispersion forces. The perfect cell's atoms moved by up to 0.02 Å, which gained 0.07 eV, and the defect's structures were given the same moves beforehand. The valence-band top and the gap of 2.85 eV are DD-RSH-CAM's by our DFT code for the crystal's own cell, whose atoms were relaxed likewise, but on a k-mesh and with its symmetry kept. That widened the gap by 0.09 eV. DD-RSH-CAM's share of exact exchange falls from 100% at short range to 14% at long range, which is the inverse of the crystal's electronic permittivity, and is half way between at 0.4 Å.", "At each structure's end our DFT code searched for a lower electronic state, with the net spin free. The atoms were held in that search, so it can miss a state that is lower only once they have moved. For the states that count it found none more than 0.03 eV lower.", "With r²SCAN+rVV10, VASP also relaxed the states that are stable or nearly so in a larger supercell, of 96 atoms whose images lie 15.1 Å apart, and corrected them likewise. That changed their energies by −0.13 eV at 0, 0.00 eV at −1, −0.05 eV at −2 and −0.03 eV at −3. DD-RSH-CAM wasn't run in that cell, and its energies at those charges are given the same changes. A still larger cell might move a level by up to as much again, either way. Any other charge takes the change of the nearest one that was repeated without a trapped carrier, or of that one's earlier structure where the larger cell chose another. Where its own hole is spread and not trapped, that state takes the change of the one without it.", "As the Fermi level rises through the gap, the defect's charge goes from 0 to −1, then −2, then −3. (0/−1) lies 1.24 eV above the valence-band top and 1.61 eV below the conduction-band bottom. (−1/−2) lies 2.27 eV above the valence-band top and 0.59 eV below the conduction-band bottom. (−2/−3) lies 2.33 eV above the valence-band top and 0.52 eV below the conduction-band bottom. No positive state was found to be stable in the gap (but no starting structure put a second hole into the first one's distortion).", "Counting from the valence-band top, the study from r²SCAN+rVV10's energies, in HSE06's gap of 2.4 eV, has (0/−1) at 1.01 eV; (−1/−2) at 1.76 eV; (−2/−3) at 1.99 eV. That puts (0/−1) 1.37 eV, (−1/−2) 0.61 eV and (−2/−3) 0.38 eV below HSE06's conduction-band bottom. That study's energy at a charge of 0 isn't plain r²SCAN's, whose self-interaction tends to spread a carrier. The trapped hole's energy is taken from its orbital, as calculated in the same structure without that carrier.", "At a charge of −3, it has 1 Se at 1.84 Å and 2 Ge at 2.05 Å, where Se had 2 Ge at 2.36 Å, and lies 0.5 Å off the site, and one Se atom has moved 2.5 Å towards the defect's site. At a charge of −2, with one unpaired electron and 56% of the atoms' spin on one Ge and three Se, it has 1 Se at 1.84 Å and 2 Ge at 2.06 Å, where Se had 2 Ge at 2.36 Å, and lies 0.5 Å off the site, and one Se atom has moved 2.3 Å towards the defect's site. At a charge of −1, it has 1 Se at 1.91 Å and 2 Ge at 2.06 to 2.09 Å, where Se had 2 Ge at 2.36 Å, and lies 1.3 Å off the site, and one Se atom has moved 1.2 Å towards the defect's site. At a charge of 0, with one unpaired electron and 39% of the atoms' spin on one Ge, it has 1 Se at 1.92 Å and 2 Ge at 2.07 to 2.10 Å, where Se had 2 Ge at 2.36 Å, and lies 1.3 Å off the site, and one Se atom has moved 1.1 Å towards the defect's site.", "The defect's own relaxation in DD-RSH-CAM gained 0.03 eV at 0, 0.02 eV at −1, 0.04 eV at −2 and 0.04 eV at −3. With self-interaction taken out, the study in r²SCAN traps a hole 1.01 eV from the valence-band top, at a charge of 0. Methods can differ by half an eV or more on such a carrier, even on one structure.", "At a charge of 0 the defect can capture an electron from the conduction-band bottom, which frees 1.61 eV. The atoms then move, by 5.0 amu^½ Å in mass-weighted distance, and give 0.63 eV to phonons, so the emission peaks at 0.97 eV. Of that relaxation, 0.07 eV is the correction for the cell's size, mostly for the ions' polarisation beyond it. The motion and its forces are only those within the cell. By the forces that set off that motion, the phonons' mean energy is 24 meV, and so the Huang–Rhys factor is 26. That makes the band 0.29 eV wide at half its height in the cold, and 0.44 eV at 300 K. The two states' parabolas cross 0.37 eV up, which is the classical barrier to capture without light. Any error in DD-RSH-CAM's gap passes into these energies. Stiff modes rule the phonons' mean energy, so the Huang–Rhys factor is a lower bound. This hybrid's light, as it's calculated here, wasn't checked against measurement.", "The charge −2 is stable by only 0.03 eV, which is within this method's error, so it may not be stable at all."]}, "run_times": ["HSE06 single point, with a search for lower states, in our DFT code, 2 runs (48 atoms): 70 to 374 s each on 8 vCPUs (AMD EPYC, Intel Xeon).", "HSE06 relaxation, with a search for lower states, in our DFT code, 5 runs (48 atoms): 171 to 1,108 s each on 8 vCPUs (AMD EPYC, Intel Xeon).", "HSE06 band edges of the host in our DFT code (6 atoms): 10 s on 16 vCPUs (AMD EPYC).", "HSE06 relaxation of the host's own cell in our DFT code (6 atoms): 11 s on 8 vCPUs (AMD EPYC).", "HSE06 band edges of the host in our DFT code (6 atoms): 81 s on 8 vCPUs (Intel Xeon).", "DD-RSH-CAM single point, with a search for lower states, in our DFT code, 2 runs (48 atoms): 90 to 412 s each on 8 vCPUs (AMD EPYC, Intel Xeon).", "DD-RSH-CAM relaxation, with a search for lower states, in our DFT code, 5 runs (48 atoms): 342 to 1,644 s each on 8 vCPUs (AMD EPYC, Intel Xeon).", "DD-RSH-CAM band edges of the host in our DFT code (6 atoms): 13 s on 16 vCPUs (AMD EPYC).", "DD-RSH-CAM relaxation of the host's own cell in our DFT code (6 atoms): 17 s on 8 vCPUs (AMD EPYC).", "DD-RSH-CAM band edges of the host in our DFT code (6 atoms): 32 s on 8 vCPUs (Intel Xeon).", "HSE06 single point of a reference in our DFT code, 2 runs (3 to 12 atoms): 17 to 18 s each on 8 vCPUs (AMD EPYC).", "r²SCAN+rVV10 single point, with a search for lower states, in our DFT code, 5 runs (48 atoms): 61 to 355 s each on 8 vCPUs (AMD EPYC, Intel Xeon).", "r²SCAN+rVV10 single point of a reference in our DFT code, 2 runs (3 to 12 atoms): 3 s each on 8 vCPUs (AMD EPYC).", "G₀W₀ of the host in our DFT code (6 atoms): 13 s on 16 vCPUs (AMD EPYC).", "G₀W₀ of a doped supercell in our DFT code, 2 runs (48 atoms): 106 to 119 s each on 16 vCPUs (Intel Xeon)."]}